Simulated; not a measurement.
{"step": "MoO2Cl2* → MoO2Cl* + Cl*", "covered_by": "H*, 9 in the cell, or 7.3 a nm²", "face": "tetragonal MoSi₂(112)", "about": "Part of a network of reactions for the thermal atomic layer deposition of MoSi2 on itself. The slab was cut from the crystal at rev-vdW-DF2's lattice (a = 3.215, c = 7.867 Å), and is 8.3 Å thick, with its lowest 57% of atoms held and Si outermost. In rev-vdW-DF2 it had the lowest surface energy of 19 endings of 9 low-index faces that aren't polar, each in its smallest cell, at chemical potentials midway between those of the film's equilibria with its two neighbouring solids. In rev-vdW-DF2's tests of this slab with Cl, CO and an adatom, a finer k-mesh than the energies' moved an energy of adsorption by up to 0.02 eV (1.8%), a wider cell (where the site was the same) by 0.03 eV (2.3%), and more held layers by 0.09 eV (7.4%), where the percentages are of those energies' mean size. Its outer atoms shift off their symmetric places, in patterns that lie within 0.02 eV a cell of one another. The film is taken to be this form of the crystal, though it may grow in another, or be amorphous.", "method": "Plane-wave PAW DFT in our DFT code. rev-vdW-DF2 made the structures and vibrations, from starts that learned potentials proposed, and r²SCAN+rVV10, optB88-vdW and RPBE are single points on those structures. optB88-vdW is close kin to rev-vdW-DF2, so their agreement shows little. RPBE has no dispersion, so it binds large fragments too weakly, to the slab and to each other. A star marks what is adsorbed. Energies are electronic, with no zero-point energy unless they say so. PET-MAD ran with D3 dispersion. The slab is Mo24Si60, with its lowest 48 atoms held, in a cell of 1.24 nm² by 25 Å, with a dipole correction. Its k-mesh is 2×2 shifted for structures and 3×3 for energies, which are extrapolated from a Gaussian smearing of 0.2 eV. Each energy had a search for lower electronic states. rev-vdW-DF2's also tested for a magnet, and the other methods have spin only where it found one. In a bond or a structure the slab's atoms are marked (s) and the layer's (l), and z is from the slab's highest atom under the layer alone. Atoms count as bonded within 1.22 times the sum of their covalent radii plus 0.1 Å, and hollows of different stacking aren't told apart. Wavenumbers are with the slab held still, so by the reduced mass the stretch of a bond to one of its atoms is too low, by up to about half where that atom is much the lighter. The layer is held still too, so the stretch of a heavy atom's bond to one of its light atoms can be several times too low. The layer's copies are spectators, and whatever the equation names is added to them. Every structure has that same count, which stay whole on the slab but are arranged anew, and its energy is taken against the layer alone, as its own search arranged it, which needn't be the lowest way. What is added can squeeze the spectators into the rest of a small cell, which can cost more than on a wide face at this coverage. Only a metal atom that is added, bare or in a complex, may bond to spectators, and not if one of its ligands is their like. Any other bond to one counts as another species, and so as another step. Whether such a layer would form, or last at a process's temperature, isn't tested here. Each reactant and product is at its lowest found, in a cell of its own with the whole layer. But MoO2Cl2* was sought by landing the free molecule, so a lower form may lie behind a barrier. A path may pass through such a form, and the values still count from the given one.", "the_layer_alone_in_rev-vdW-DF2": {"copies_by_their_bonds": {"H to 1 Si": 6, "H to 1 Mo and 1 Si": 3}}, "search": "The learned potential PET-MAD began 18 scans and 40 guesses with the bonds half made, tried tops in 80 further arrangements of the spectators, and refined the lowest. DFT tried 1 of its lowest paths, and a lower one may exist. Moves between sites, of the spectators too, are taken to be faster than the step.", "known_errors": ["Against 15 barriers of small molecules on Ru, Rh, Ir and NiAl, derived from measurements (three are those of functionals that match molecular beams, one of them RPBE), the mean absolute error was 0.41 eV (46% of the mean size) in rev-vdW-DF2, 0.50 (55%) in r²SCAN+rVV10, 0.35 (39%) in optB88-vdW and 0.16 (18%) in RPBE. On average rev-vdW-DF2 put the 7 from the gas 0.56 eV (77%) too low, the 5 splittings on the surface 0.29 eV (31%) too low and the 3 recombinations 0.28 eV (22%) too high. In rev-vdW-DF2, 29 differences between them of over 0.2 eV (0.87 on average) were 58% off, and 86% had the right sign. So rev-vdW-DF2 missed our pass mark (0.2 eV and 25%, with differences under 50% off and 85% right in sign). RPBE met it. Trends between faces are barely tested. No measured case had a halogen, a precursor or a large ligand, or was on Mo or a silicide.", "In all 26 whole reactions that were checked against tabulated enthalpies (of metal halides, carbonyls and RuO₄), all four methods put the way from the gaseous precursor to the film too far uphill, by a mean 1.6 to 1.9 eV a molecule (47% to 57% of the mean size). Their spread doesn't show this error, and how it's shared among the steps is unknown.", "That check is of clean faces. Among spectators only two values were checked, water's binding among O on Ru and CO's barrier to burning among O on Rh (with 0.44 of a layer, against the measured 0.5), and the mean absolute error was 0.18 eV (20% of the mean size) in rev-vdW-DF2, 0.33 (37%) in r²SCAN+rVV10, 0.18 (21%) in optB88-vdW and 0.27 (30%) in RPBE. These are too few for a pass.", "A lower arrangement may exist. A fragment that is no step's reactant has seldom had such a start.", "Of 161 random states and tops on covered faces, a search twice as long from another seed found one lower by over 0.1 eV for 29 (18%), by 1.12 eV at most, and only a higher one for 25. It found one for 1 of the 2 that had none.", "In 14 random cases with no spin in the narrower cells, VASP's r²SCAN+rVV10 gave the saddles' heights over their two ends within 0.008 eV of this program's on average (1.0% of their mean size), and 0.04 eV at worst."], "outcome": "The top is a saddle that was converged on DFT's forces, with a negative curvature along its mode. DFT relaxations from its two sides gave the structures before and after it. Those could stop at 0.05 eV/Å, so either may be a shelf and no true minimum.", "top_above_the_reactants_eV": {"covered": {"rev-vdW-DF2": 0.21, "r²SCAN+rVV10": 0.23, "optB88-vdW": 0.2, "RPBE": 0.14, "range": "0.09 eV, 46% of their mean size (0.03 eV without RPBE)"}, "clean": {"rev-vdW-DF2": 0.19, "r²SCAN+rVV10": -0.02, "optB88-vdW": 0.22, "RPBE": 0.19}}, "top_above_the_free_molecule_eV": {"covered": {"rev-vdW-DF2": -2.72, "r²SCAN+rVV10": -3.24, "optB88-vdW": -2.76, "RPBE": -0.84, "range": "2.40 eV, 100% of their mean size (0.52 eV without RPBE)", "signs": "agree"}, "clean": {"rev-vdW-DF2": -2.78, "r²SCAN+rVV10": -3.27, "optB88-vdW": -2.8, "RPBE": -1.2}}, "rise_of_the_top_from_the_clean_face_eV": {"rev-vdW-DF2": 0.05, "r²SCAN+rVV10": 0.03, "optB88-vdW": 0.04, "RPBE": 0.36, "range": "0.33 eV, 275% of their mean size (0.02 eV without RPBE)", "signs": "too near zero to tell"}, "entrance": "PET-MAD pressed the molecule through the layer onto the slab and lifted it off in several ways, and DFT relaxed only the highest point of the lowest one or two, with the height of its centre held and springs that keep its bonds from stretching far, which can raise it. A point whose layer then moved by over 0.8 Å is passed over, so the easiest way in may be lower. It lay 1.7 Å from the slab, and at -0.50 eV against the free molecule in rev-vdW-DF2. So no clear barrier over the gas was seen, but the potential may hide one further in. The layer moved by up to 0.6 Å in that relaxation, so a point further in may lie higher.", "rates": {"about": "By transition-state theory, at kT/h over the highest in free energy of the top and the two sides, with no tunnelling, diffusion or count of equivalent paths. Where two fragments meet, a constant is per site, and is to be multiplied by both coverages. The adsorbate's atoms vibrate harmonically on a rigid slab, with imaginary modes and those under 50 cm⁻¹ raised to that, which understates the entropy of what is loosely bound. They leave out the layer's own vibrations and the entropy of its arrangements. The products apart have no energy here, so no rise to them is counted.", "°C": [200, 300, 400], "forward": {"rev-vdW-DF2_zero_point_change_to_the_top_eV": -0.01, "rev-vdW-DF2_prefactor_over_the_top_at_300_°C_per_s": "4.3e+12", "log10_rate_constant_per_s": {"rev-vdW-DF2": [10.4, 10.8, 11.1], "r²SCAN+rVV10": [10.3, 10.7, 11.0], "optB88-vdW": [10.6, 11.0, 11.2], "RPBE": [11.2, 11.5, 11.7], "range": [0.9, 0.8, 0.7], "range_without_RPBE": [0.3, 0.3, 0.2]}}, "from_the_gas": {"about": "Of an ideal gas that is trapped at every collision, and then either leaves or takes this step, on 15 sites a nm². It assumes a free way to where the path begins, which may be a ready hole in the layer, so the real chance may be orders of magnitude lower.", "collisions_per_site_and_s_at_10_Pa": [5700.0, 5200.0, 4800.0], "log10_chance_per_collision_if_the_way_in_is_free": {"rev-vdW-DF2": [0.0, 0.0, 0.0], "r²SCAN+rVV10": [0.0, 0.0, 0.0], "optB88-vdW": [0.0, 0.0, 0.0], "RPBE": [0.0, -0.1, -0.5], "range": [0.0, 0.1, 0.5], "range_without_RPBE": [0.0, 0.0, 0.0]}}}, "in_rev-vdW-DF2": {"apart": {"MoO2Cl2*": "Mo to 2 Mo and 5 Si; Cl to 1 Si; O to 1 Mo and 1 Si; O to 2 Si"}, "along_the_path": {"before": {"eV_against_the_top_on_the_structures_mesh": -0.13, "parting_Mo1–Cl2_Å": 2.63, "bonded": "Mo to 2 Mo and 5 Si; Cl to 1 Si; O to 1 Mo and 1 Si; O to 2 Si"}, "top": {"eV_against_the_top_on_the_structures_mesh": 0.0, "parting_Mo1–Cl2_Å": 3.38, "bonded": "Mo to 2 Mo and 5 Si; Cl to 1 Si; O to 1 Mo and 1 Si; O to 2 Si"}, "after": {"eV_against_the_top_on_the_structures_mesh": -0.08, "parting_Mo1–Cl2_Å": 3.86, "bonded": "Mo to 2 Mo and 5 Si; Cl to 1 Si; O to 1 Mo and 1 Si; O to 2 Si"}}, "at_the_top": {"bonds_to_the_slab_Å": {"Mo1–Si(s)": [2.53, 2.53, 2.61, 2.78, 2.94], "Mo1–Mo(s)": [3.07, 3.18], "Cl2–Si(s)": [2.14], "O4–Si(s)": [1.73], "O4–Mo(s)": [2.17], "O5–Si(s)": [1.77, 1.79]}, "own_bonds_Å": {"Mo1–Cl3": 2.3, "Mo1–O4": 2.02, "Mo1–O5": 2.12}, "bader_charge_e": -2.91, "bader_charges_e": {"Mo1": 1.09, "Cl2": -0.71, "Cl3": -0.48, "O4": -1.3, "O5": -1.51}, "work_function_eV": {"the_layer_alone": 4.85, "with_it": 5.1}, "wavenumbers_cm-1": "12i 72 91 106 145 160 209 293 329 361 414 480 493 516 652", "to_the_nearest_spectators_Å": ["O5–H(l) 2.54", "O4–H(l) 2.56", "Cl3–H(l) 3.00"], "structure_Å": "Mo1 0.00 0.00 0.61; Cl2 -2.85 1.04 2.10; Cl3 0.82 1.36 2.27; O4 1.25 -1.59 0.46; O5 -1.11 -1.75 1.03; Si(s) -0.17 -0.09 -1.92; Mo(s) 2.28 -0.82 -1.29; Mo(s) -0.89 2.35 -1.34; Si(s) 1.47 1.60 -0.69; Si(s) -1.85 -1.70 -0.57; Si(s) 0.18 -2.93 0.66; Si(s) -2.41 0.81 0.02; H(l) -1.30 -4.22 0.44; H(l) 0.53 -3.51 1.99; H(l) 0.52 4.25 1.52"}}, "doubts": ["Some of these results are doubtful; see the notes after them."], "notes_on_the_results": {"doubts": ["MoO2Cl2*, with the layer, moves an atom of the slab by about 1.29 Å, so it doesn't simply lie on the face as that was cut.", "In rev-vdW-DF2 1 of 7 starts of MoO2Cl2* didn't stay as they were. The lowest of those became MoO2Cl* + Cl*, 0.62 eV above the given state, which may be short-lived.", "On PET-MAD 10 of 56 starts of MoO2Cl2* broke up, so it may split where it reaches the slab, as most of those starts put it in a ready hole in the layer. Its state is only the lowest that stayed whole.", "In rev-vdW-DF2 1 of 5 starts of MoO2Cl2* on the clean face didn't stay as they were. The lowest of those became MoOCl2* + O*, 0.07 eV below the given state, which may be short-lived.", "The top, with the layer, moves an atom of the slab by about 1.25 Å, so it doesn't simply lie on the face as that was cut."]}, "run_times": ["a search for a fragment's layers with the learned potential PET-MAD (113 atoms): 2,880 s on 16 vCPUs (AMD EPYC).", "anneals by molecular dynamics, and relaxations with a learned potential, and not DFT (93 atoms): 134 s on one shared H100.", "relaxations with a learned potential, and not DFT (93 atoms): 2 s on one shared H100.", "rev-vdW-DF2 relaxation of a slab in our DFT code, 5 runs (93 atoms): 46 to 125 s each on 16 vCPUs (AMD EPYC).", "rev-vdW-DF2 single point on a slab in our DFT code, with a search for lower electronic states, 4 runs (93 to 98 atoms): 22 to 287 s each on 16 vCPUs (AMD EPYC).", "a search for a fragment's poses with the learned potential PET-MAD (89 atoms): 1,492 s on 16 vCPUs (AMD EPYC).", "a search for a step's saddles with the learned potential PET-MAD, 2 runs (89 to 98 atoms): 1,241 to 3,071 s each on 16 vCPUs (AMD EPYC, Intel Xeon).", "a search for a fragment's poses among spectators with the learned potential PET-MAD (98 atoms): 981 s on 16 vCPUs (Intel Xeon).", "rev-vdW-DF2 search for a saddle and its ends in our DFT code, with the learned potential PET-MAD choosing the steps (98 atoms): 580 s on 16 vCPUs (AMD EPYC).", "r²SCAN+rVV10 single point on a slab in our DFT code, with a search for lower electronic states, 2 runs (93 to 98 atoms): 157 to 285 s each on 16 vCPUs (AMD EPYC, Intel Xeon).", "optB88-vdW single point on a slab in our DFT code, with a search for lower electronic states, 2 runs (93 to 98 atoms): 41 to 42 s each on 16 vCPUs (AMD EPYC).", "RPBE single point on a slab in our DFT code, with a search for lower electronic states, 2 runs (93 to 98 atoms): 32 to 83 s each on 16 vCPUs (AMD EPYC, Intel Xeon).", "rev-vdW-DF2 force constants of an adsorbate by finite differences in our DFT code (98 atoms): 724 s on 16 vCPUs (AMD EPYC)."]}